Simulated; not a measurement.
{"material": "amorphous SiO₂/largely crystalline HfO₂ with an oxide layer of 75% Nb and 25% Zr", "family": "dipole layers between amorphous silica and largely crystalline hafnia", "design": {"dopant": "Nb", "codopant": "Zr", "share": 25}, "added_cations_1e14_per_cm2": {"Nb": 5.44, "Zr": 1.81}, "method": "Learned potentials made this structure. NEP89 quenched the two films, and PET-MAD relaxed them, and then, with every mass set to 25 u, melted the middle of the stack at 5000 K, held it at 3200 K for 4.5 ps, cooled it to 1400 K in 9 ps and then to 100 K, and relaxed it. r²SCAN at 500 eV (PAW, Γ point, dipole correction) then relaxed it for up to 12 steps, towards 0.12 eV/Å. Atoms tagged 0 stayed where the potentials put them, and those tagged 2 moved as one body. The undoped stacks' and crystalline oxides' values were calculated beforehand in the DFT code, with the same PAW files. A threshold shift is the vacuum step of a blank, which is the same stack with a layer of HfO₂, less this stack's.", "check_against_measurements": "This method missed its check: for six elements, differences between mean shifts were 0.32 V off, where 0.25 was allowed and predicting no change gives 0.44. That supports a large change's direction, and not its size. The other quantities are unchecked. No measured shift was compared for Nb. No measured shift was compared for Zr.", "limits": "There is no silicon channel, gate metal or fixed charge, and the layer was put at the interface by hand. The potentials have no explicit long-range electrostatics. PET-MAD's energies favour large dipoles more than r²SCAN's do, so it probably exaggerates differences between layers. The slab's free faces can set its gap. The melt's height is fixed by an assumed volume for each oxide, which the added thickness mostly repeats.", "note": "This is one small glass. Its step scatters from glass to glass by 0.6 to 1.2 V, depending on the layer, so only the mean of many is a prediction. A state's shares are as the DFT code divides it among the atoms, and another division would give other shares.", "zero_of_the_shifts": "The blank only adds HfO₂ to HfO₂, which should shift nothing, yet its vacuum step lies 0.26 ± 0.05 V from that of the stack with no layer, for an unknown cause. So the zero of these shifts is unsure by about that much, and those from the blank were mostly more negative than the measured ones. This layer's mean shift is negative from the blank and positive from the stack with no layer, so the calculation doesn't show which way it moves a threshold.", "threshold_shift_of_all_cells_V": {"mean": -0.156, "standard_error": 0.06, "cells": 126, "mean_from_the_stack_with_no_layer": 0.112}, "r2SCAN": {"vacuum_step_hafnia_less_silica_eV": -1.259, "slab_gap_eV": 3.196, "highest_filled_state_shares": {"Si": 0.01, "O": 0.94, "Hf": 0.04, "Nb": 0.0, "Zr": 0.02}, "lowest_empty_state_shares": {"Si": 0.01, "O": 0.32, "Hf": 0.02, "Nb": 0.63, "Zr": 0.03}, "threshold_shift_V": -0.269, "largest_force_left_eV_per_angstrom": 0.092, "dopants": {"Nb": {"effective_coordination_number": 4.58, "oxygen_bond_angstrom": 1.906, "share_of_its_oxygens_on_Si": 0.38, "share_of_its_oxygens_on_Hf": 0.42}, "Zr": {"effective_coordination_number": 5.7, "oxygen_bond_angstrom": 2.093, "share_of_its_oxygens_on_Si": 0.25, "share_of_its_oxygens_on_Hf": 0.67}}, "Si_O_Si_bridges": 40, "oxygens_on_one_Si": 16, "O_O_bonds": 0}, "structure_from_the_learned_potentials": {"cell_angstrom": [10.5, 10.5, 30.0], "elements": "Si O O O O O O O O O Si O Si O O Si Si Si O O O O Si O O O O O Si O O Si O O O Si Si O O O O O O O O Si O Si O O Si Si Si O Si Si Si Si O O Si O O Si O O O Si O O Si O O O Hf Hf Hf O O Hf Hf O O O O Hf O O O Hf O O Hf O O O Hf O O Hf Hf Hf O Hf O O O O Hf O Hf O O O Hf Hf O O O O Hf O Hf O Hf O O O O Hf O O O O O O O Hf O O O O Hf Hf O Nb O O O O O O O O O Nb Nb O Nb O O O O O Zr Zr O O Nb O Nb", "tags": "101111111000101100001001001001001111110001001000101111111000110011000111211211111111222211121212121221211221222221112122212122121222112111211222111111111111111111111111111", "positions_angstrom": [[6.996, 5.435, 13.717], [1.604, 3.578, 8.826], [9.003, 1.631, 9.838], [0.317, 2.843, 11.219], [8.133, 5.841, 12.606], [8.062, 9.74, 10.097], [7.025, 0.31, 12.408], [5.587, 5.95, 13.196], [5.493, 9.594, 10.742], [5.848, 6.997, 9.189], [1.526, 3.075, 7.293], [8.261, 9.441, 5.562], [9.547, 1.822, 11.356], [1.726, 1.472, 7.228], [7.505, 5.931, 15.209], [10.442, 9.341, 12.069], [8.939, 3.014, 6.208], [4.393, 4.19, 7.235], [9.164, 0.213, 7.685], [5.529, 4.785, 6.176], [4.623, 1.54, 10.175], [5.599, 0.946, 6.39], [9.341, 0.075, 6.067], [9.866, 0.361, 11.992], [7.541, 5.536, 7.746], [2.897, 3.779, 6.629], [0.548, 5.461, 14.432], [0.413, 10.182, 5.805], [8.28, 0.438, 9.005], [0.475, 9.351, 13.641], [4.138, 5.215, 8.468], [7.196, 8.347, 6.194], [9.624, 7.946, 12.068], [7.114, 8.149, 11.954], [1.42, 1.098, 9.753], [1.579, 2.66, 10.202], [1.632, 9.982, 9.632], [9.106, 7.813, 15.086], [1.435, 9.415, 8.045], [3.192, 10.084, 6.157], [8.231, 4.339, 5.504], [8.464, 2.514, 12.335], [5.116, 2.912, 7.931], [6.744, 0.899, 8.72], [8.316, 6.728, 10.03], [7.1, 5.345, 6.186], [7.702, 2.66, 7.232], [7.386, 6.855, 8.69], [3.052, 9.799, 10.358], [7.171, 6.848, 5.506], [10.151, 9.48, 20.07], [4.853, 5.77, 9.83], [4.514, 2.908, 11.049], [5.264, 4.284, 10.52], [4.453, 10.455, 9.935], [8.317, 7.124, 11.623], [6.961, 9.62, 11.329], [1.708, 10.411, 6.789], [7.702, 8.119, 7.723], [9.097, 1.572, 5.416], [1.584, 7.73, 17.136], [0.582, 6.434, 16.91], [4.488, 10.1, 8.386], [6.295, 1.896, 7.528], [0.691, 9.166, 10.642], [2.886, 3.1, 11.069], [5.653, 8.899, 6.212], [4.717, 10.113, 6.777], [10.487, 3.394, 6.719], [5.186, 2.491, 12.481], [4.122, 6.457, 12.721], [4.091, 6.516, 11.064], [4.696, 6.01, 24.584], [1.123, 6.076, 20.843], [5.236, 6.055, 19.241], [6.134, 9.513, 23.057], [10.456, 2.534, 19.09], [1.748, 1.441, 18.39], [6.916, 1.299, 15.03], [7.885, 0.759, 20.492], [2.691, 7.748, 20.48], [4.185, 2.586, 17.05], [6.464, 2.409, 20.76], [6.79, 7.861, 18.901], [2.254, 6.012, 24.532], [0.884, 2.512, 23.052], [9.946, 9.512, 24.584], [5.02, 0.763, 22.766], [3.752, 2.56, 20.594], [5.22, 2.649, 18.952], [4.292, 0.783, 18.898], [10.268, 7.762, 22.769], [5.294, 9.501, 19.121], [5.021, 7.761, 22.77], [5.426, 9.131, 17.111], [10.27, 4.263, 22.768], [7.022, 7.818, 16.637], [2.254, 2.513, 24.525], [4.09, 4.366, 18.957], [8.8, 4.261, 24.161], [6.137, 2.512, 23.062], [7.925, 4.218, 20.52], [9.946, 6.012, 24.583], [7.89, 7.739, 20.535], [6.43, 9.567, 20.888], [5.02, 4.261, 22.769], [2.295, 0.76, 22.57], [7.027, 0.479, 18.676], [0.885, 6.013, 23.058], [2.254, 9.516, 24.53], [3.548, 4.26, 24.158], [7.505, 2.515, 24.54], [7.548, 4.258, 22.577], [5.97, 6.025, 17.263], [2.585, 4.303, 20.426], [10.417, 6.014, 19.071], [7.547, 0.768, 22.577], [1.193, 2.425, 20.845], [7.547, 7.762, 22.576], [4.695, 9.511, 24.581], [3.548, 0.76, 24.155], [9.017, 2.504, 20.596], [6.134, 6.011, 23.059], [8.654, 6.389, 17.411], [3.549, 7.76, 24.159], [7.504, 9.516, 24.53], [8.92, 9.498, 21.156], [2.298, 4.264, 22.571], [1.103, 9.465, 20.796], [8.799, 7.762, 24.16], [9.948, 2.511, 24.581], [10.268, 0.762, 22.766], [1.617, 7.541, 18.75], [1.158, 4.291, 18.958], [4.695, 2.51, 24.584], [9.699, 8.097, 19.343], [6.78, 2.626, 17.314], [2.699, 0.9, 20.343], [7.505, 6.013, 24.532], [6.079, 8.168, 14.947], [8.967, 5.985, 20.562], [2.297, 7.762, 22.575], [0.885, 9.512, 23.056], [8.8, 0.762, 24.16], [6.59, 4.372, 19.066], [9.636, 5.954, 15.608], [3.001, 5.152, 15.961], [9.163, 4.23, 15.98], [2.975, 7.752, 16.398], [4.206, 7.767, 19.073], [9.166, 4.238, 18.759], [0.76, 9.093, 16.679], [3.693, 6.006, 20.776], [3.347, 0.118, 15.746], [1.956, 2.643, 15.295], [6.881, 2.037, 13.317], [2.766, 1.606, 16.669], [6.444, 6.1, 20.931], [2.193, 4.498, 14.625], [3.725, 7.797, 13.518], [3.137, 5.18, 13.124], [6.941, 3.844, 13.977], [8.244, 9.577, 16.721], [9.416, 0.692, 15.248], [4.266, 8.77, 15.289], [7.464, 4.592, 17.146], [3.622, 9.592, 20.611], [9.849, 0.421, 19.43], [7.907, 1.024, 16.777], [9.356, 1.878, 17.458], [9.999, 9.485, 15.306]]}, "structure_after_r2SCAN": {"cell_angstrom": [10.5, 10.5, 30.0], "elements": "Si O O O O O O O O O Si O Si O O Si Si Si O O O O Si O O O O O Si O O Si O O O Si Si O O O O O O O O Si O Si O O Si Si Si O Si Si Si Si O O Si O O Si O O O Si O O Si O O O Hf Hf Hf O O Hf Hf O O O O Hf O O O Hf O O Hf O O O Hf O O Hf Hf Hf O Hf O O O O Hf O Hf O O O Hf Hf O O O O Hf O Hf O Hf O O O O Hf O O O O O O O Hf O O O O Hf Hf O Nb O O O O O O O O O Nb Nb O Nb O O O O O Zr Zr O O Nb O Nb", "tags": "101111111000101100001001001001001111110001001000101111111000110011000111211211111111222211121212121221211221222221112122212122121222112111211222111111111111111111111111111", "positions_angstrom": [[7.045, 5.463, 13.533], [1.604, 3.578, 8.826], [8.999, 1.654, 9.801], [0.321, 2.858, 11.206], [8.229, 5.803, 12.453], [8.074, 9.732, 10.074], [7.028, 0.344, 12.342], [5.677, 6.021, 12.965], [5.491, 9.587, 10.742], [5.848, 6.997, 9.189], [1.526, 3.075, 7.293], [8.261, 9.441, 5.562], [9.541, 1.853, 11.315], [1.726, 1.472, 7.228], [7.586, 6.117, 14.937], [10.468, 9.378, 12.006], [8.939, 3.014, 6.208], [4.393, 4.19, 7.235], [9.164, 0.213, 7.685], [5.529, 4.785, 6.176], [4.621, 1.546, 10.163], [5.599, 0.946, 6.39], [9.341, 0.075, 6.067], [9.843, 0.382, 11.93], [7.541, 5.536, 7.746], [2.897, 3.779, 6.629], [0.628, 5.71, 14.088], [0.413, 10.182, 5.805], [8.28, 0.438, 9.005], [0.576, 9.432, 13.528], [4.138, 5.215, 8.468], [7.196, 8.347, 6.194], [9.668, 7.97, 12.028], [7.168, 8.141, 11.888], [1.434, 1.111, 9.744], [1.581, 2.669, 10.197], [1.648, 9.998, 9.61], [9.1, 8.06, 14.83], [1.435, 9.415, 8.045], [3.192, 10.084, 6.157], [8.231, 4.339, 5.504], [8.451, 2.586, 12.256], [5.116, 2.912, 7.931], [6.744, 0.899, 8.72], [8.38, 6.743, 9.964], [7.1, 5.345, 6.186], [7.702, 2.66, 7.232], [7.386, 6.855, 8.69], [3.051, 9.813, 10.365], [7.171, 6.848, 5.506], [10.266, 9.733, 19.69], [4.854, 5.774, 9.8], [4.506, 2.927, 11.014], [5.271, 4.297, 10.499], [4.454, 10.458, 9.936], [8.385, 7.143, 11.544], [6.972, 9.62, 11.299], [1.708, 10.411, 6.789], [7.702, 8.119, 7.723], [9.097, 1.572, 5.416], [1.7, 7.998, 16.802], [0.651, 6.758, 16.522], [4.488, 10.1, 8.386], [6.295, 1.896, 7.528], [0.678, 9.18, 10.573], [2.886, 3.119, 11.056], [5.653, 8.899, 6.212], [4.717, 10.113, 6.777], [10.487, 3.394, 6.719], [5.179, 2.521, 12.446], [4.183, 6.525, 12.586], [4.036, 6.556, 10.948], [4.813, 6.274, 24.193], [1.24, 6.32, 20.472], [5.343, 6.333, 18.863], [6.252, 9.777, 22.667], [10.567, 2.795, 18.72], [1.87, 1.678, 18.05], [6.849, 1.341, 14.908], [8.022, 1.022, 20.138], [2.809, 8.014, 20.107], [4.316, 2.88, 16.652], [6.593, 2.664, 20.367], [6.887, 8.095, 18.54], [2.371, 6.276, 24.142], [1.002, 2.776, 22.662], [10.064, 9.776, 24.193], [5.137, 1.027, 22.376], [3.872, 2.834, 20.209], [5.288, 2.952, 18.569], [4.395, 1.05, 18.469], [10.386, 8.026, 22.379], [5.402, 9.761, 18.758], [5.138, 8.025, 22.38], [5.563, 9.374, 16.761], [10.387, 4.527, 22.377], [7.15, 8.032, 16.289], [2.371, 2.776, 24.135], [4.165, 4.654, 18.57], [8.918, 4.525, 23.77], [6.255, 2.776, 22.672], [8.026, 4.466, 20.127], [10.064, 6.276, 24.193], [8.008, 7.993, 20.156], [6.552, 9.817, 20.515], [5.137, 4.525, 22.379], [2.413, 1.024, 22.18], [7.168, 0.667, 18.339], [1.003, 6.277, 22.667], [2.372, 9.78, 24.14], [3.665, 4.524, 23.768], [7.622, 2.779, 24.149], [7.665, 4.522, 22.186], [6.066, 6.275, 16.898], [2.681, 4.589, 20.039], [10.505, 6.266, 18.671], [7.665, 1.031, 22.186], [1.317, 2.695, 20.466], [7.664, 8.026, 22.185], [4.812, 9.775, 24.191], [3.665, 1.024, 23.765], [9.145, 2.763, 20.239], [6.252, 6.275, 22.669], [8.763, 6.593, 17.092], [3.666, 8.024, 23.769], [7.622, 9.779, 24.14], [9.051, 9.751, 20.792], [2.415, 4.528, 22.181], [1.22, 9.715, 20.407], [8.917, 8.025, 23.769], [10.066, 2.774, 24.19], [10.386, 1.025, 22.375], [1.731, 7.732, 18.402], [1.247, 4.552, 18.572], [4.813, 2.773, 24.194], [9.811, 8.354, 18.962], [6.91, 2.845, 17.038], [2.819, 1.172, 19.964], [7.622, 6.277, 24.142], [6.222, 8.407, 14.603], [9.076, 6.234, 20.164], [2.415, 8.025, 22.185], [1.002, 9.776, 22.665], [8.918, 1.025, 23.77], [6.666, 4.644, 18.699], [9.718, 6.201, 15.242], [2.9, 5.325, 15.82], [9.309, 4.464, 15.639], [3.096, 8.007, 16.087], [4.306, 8.043, 18.704], [9.251, 4.457, 18.384], [0.904, 9.414, 16.464], [3.812, 6.274, 20.406], [3.538, 0.367, 15.38], [1.988, 2.778, 15.053], [6.88, 2.088, 13.216], [2.935, 1.8, 16.366], [6.563, 6.369, 20.554], [2.192, 4.644, 14.44], [3.805, 7.886, 13.324], [3.266, 5.223, 13.016], [6.934, 3.91, 13.96], [8.42, 9.773, 16.514], [9.432, 0.888, 14.911], [4.407, 9.005, 14.976], [7.575, 4.808, 16.78], [3.746, 9.874, 20.232], [9.967, 0.682, 19.072], [8.001, 1.223, 16.531], [9.472, 2.125, 17.101], [10.042, 9.708, 15.153]]}, "run_times": ["melt and quench of 2 cells with the learned potential PET-MAD, 64 runs (171 atoms): 4,089 to 6,558 s each on 4 vCPUs (AMD EPYC).", "r²SCAN relaxation, 128 runs (171 atoms): 105 to 1,025 s each on 16 vCPUs (AMD EPYC, Intel Xeon).", "HSE06 single point, 4 runs (171 atoms): 503 to 756 s each on 16 vCPUs (AMD EPYC)."]}